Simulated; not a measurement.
{"formula": "RhCu2Zn3", "space_group": "Cmmm", "property": "electric field gradients and quadrupole couplings", "method": {"name": "r²SCAN", "program": "dft", "known_error": "In our tests on 74 crystals, 83 quadrupole couplings of various elements lay typically 10% from the measured ones, and within 25% four times in five, though small ones can be far off."}, "notes": ["The gradients are for atoms at rest. Vzz is the tensor's principal value of largest size. A coupling is the size of eQVzz/h, for the isotope's tabulated quadrupole moment Q (Stone, IAEA, INDC(NDS)-0833, 2021). A site's number counts its element's sites in the structure's order."], "caution": "Some of these results are doubtful; see the notes after them.", "structure": {"cell": {"a": 3.933, "b": 11.832, "c": 6.607}, "sites": [["Rh", "4i", 0, 0.3397, 0], ["Cu", "2a", 0, 0, 0], ["Cu", "2d", 0, 0, 0.5], ["Cu", "4j", 0, 0.3357, 0.5], ["Zn", "4l", 0, 0.5, 0.2555], ["Zn", "8n", 0, 0.1685, 0.2521]], "relaxed_in": "r²SCAN", "starting_structure": "a calculated one from the Alexandria database"}, "values": {"sites": {"Rh": {"Vzz_1e21_V_per_m2": 4.54, "asymmetry": 0.08}, "Cu1": {"Vzz_1e21_V_per_m2": 4.37, "asymmetry": 0.25, "Vzz_axis": "along c", "isotope": "63Cu", "quadrupole_coupling_size_MHz": 23.2, "highest_NQR_line_MHz": 11.7}, "Cu2": {"Vzz_1e21_V_per_m2": 2.13, "asymmetry": 0.01, "Vzz_axis": "along c", "isotope": "63Cu", "quadrupole_coupling_size_MHz": 11.3, "highest_NQR_line_MHz": 5.66}, "Cu3": {"Vzz_1e21_V_per_m2": 0.4, "asymmetry": 0.77, "Vzz_axis": "along c", "isotope": "63Cu", "quadrupole_coupling_size_MHz": 2.15, "highest_NQR_line_MHz": 1.18}, "Zn1": {"Vzz_1e21_V_per_m2": 3.09, "asymmetry": 0.04, "isotope": "67Zn", "quadrupole_coupling_size_MHz": 9.11, "highest_NQR_line_MHz": 2.73}, "Zn2": {"Vzz_1e21_V_per_m2": 1.74, "asymmetry": 0.23, "isotope": "67Zn", "quadrupole_coupling_size_MHz": 5.13, "highest_NQR_line_MHz": 1.52}}}, "ground_state": {"method": "r²SCAN", "program": "dft", "energy_above_hull_meV_per_atom": 47, "magnetic_order": "none"}, "notes_on_the_results": {"notes": ["At Cu2, a coarser mesh of k-points changes the gradient by 8%.", "At Cu3, a coarser mesh of k-points changes the gradient by 14%.", "By Löwdin's projections, Cu1's d orbitals hold 9.79 electrons, and dxy + dx²−y² − (dxz + dyz)/2 − dz² is −0.03, with z along the axis of Vzz; Cu2's d orbitals hold 9.83 electrons, and dxy + dx²−y² − (dxz + dyz)/2 − dz² is −0.01, with z along the axis of Vzz; Cu3's d orbitals hold 9.83 electrons, and dxy + dx²−y² − (dxz + dyz)/2 − dz² is −0.01, with z along the axis of Vzz. These counts move charge from anions to cations, so they compare only between sites with like neighbours, and to about 0.03 electron. A positive imbalance makes Vzz more positive, but uneven p orbitals, which aren't counted, often outweigh it.", "At Rh, Zn1 and Zn2, a coarser mesh of k-points may change the gradient by up to a quarter, or by 0.04 × 10²¹ V/m² where it is small."]}, "run_times": {"this_property": ["r²SCAN single point with electric field gradients (12 atoms, 1,344 k-points): 21 s on 16 vCPUs (AMD EPYC).", "r²SCAN single point with electric field gradients (12 atoms, 540 k-points): 42 s on 4 vCPUs (AMD EPYC).", "r²SCAN single point (12 atoms, 540 k-points): 59 s on 4 vCPUs (AMD EPYC).", "Together these used 12 vCPU-minutes."]}}